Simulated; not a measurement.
{"formula": "Ta5Al", "space_group": "Cmmm", "property": "optical response and colour of a metal", "method": {"name": "r²SCAN", "program": "dft", "known_error": "In our tests on 21 metals, its reflectance near 633 nm missed the measured one by 4 percentage points in the median, but by 19 to 28 in copper, TiN and AuAl₂, and in an earlier test by 38 in VN."}, "notes": ["The spectrum is that of independent particles, without local fields or spin–orbit coupling. The free electrons' damping isn't calculated, but taken as 0.1 eV. The transitions between bands are smeared by 0.1 eV, and their lifetimes, which would smooth peaks and dips, are left out.", "A reflectance is a flat surface's at normal incidence, and the colour is that of its mirror reflection in daylight. They and ε are means over polarisations. The film is free-standing and has that mean ε, and the sunlight is AM1.5G. The sphere is far smaller than the wavelength, and a value for a range is a mean over photon energy.", "The lowest plasmon is taken as the first energy at which ε₁ rises through zero with an ε₂ under 2, or under 5 if that zero is sharp. The strongest peak of energy loss can lie far higher. Over 8 eV ε₁ often grazes zero, so the plasmon can be many eV wide, and another zero could have counted. Its energy hasn't been tested against measurement."], "structure": {"cell": {"a": 4.52, "b": 13.63, "c": 3.437}, "sites": [["Ta", "2a", 0, 0, 0], ["Ta", "4i", 0, 0.3311, 0], ["Ta", "4j", 0, 0.1611, 0.5], ["Al", "2c", 0.5, 0, 0.5]], "relaxed_in": "r²SCAN", "starting_structure": "a calculated one from the Alexandria database"}, "values": {"unscreened_plasma_energy_of_free_electrons_eV": 4.38, "least_unscreened_plasma_energy_over_polarisations_eV": 3.61, "polarisation_of_plasmon_and_onset": "along c", "lowest_plasmon_eV": 21.18, "interband_onset_eV": null, "reflectance_percent": {"450 nm": 53, "550 nm": 58, "633 nm": 60, "650 nm": 60}, "permittivity_at_633_nm": {"ε1": -1.7, "ε2": 27}, "interband_ε2": {"0.5 eV": 98, "0.75 eV": 58, "1 eV": 41, "1.25 eV": 29, "1.5 eV": 25, "2 eV": 26, "3 eV": 13, "5 eV": 14}, "plasmonic_quality_−ε1/ε2_at_633_nm": 0.06, "colour_CIELAB": {"L*": 81, "a*": -1, "b*": 6, "C*": 6}, "sunlight_absorbed_by_an_opaque_piece_percent": 39, "daylight_through_a_10_nm_film_percent": 19, "width_of_hyperbolic_range_eV": 0.0, "absorption_of_a_small_sphere_in_water_um2_per_um3": {"400 to 700 nm": 14, "700 to 1350 nm": 4.7}, "mean_interband_ε2_from_800_to_2500_nm": 46}, "ground_state": {"method": "r²SCAN", "program": "dft", "energy_above_hull_meV_per_atom": 72, "magnetic_order": "none"}, "notes_on_the_results": {"notes": ["The free electrons' plasma energy is 4.38 eV (3.6 along a, 4.1 along b and 5.3 along c). The plasmon is given for light polarised along c, where the crystal conducts best. That polarisation's ε₁ first rises through zero at 1.54 eV, but with an ε₂ of 25 that is too damped to count as a plasmon. The lowest zero that is sharp, or has little loss, is the plasmon at 21.18 eV.", "For light polarised along c, the ε₂ of the transitions between bands is already over 1 at 0.3 eV, the lowest energy that is looked at, so no onset is given. A clear window, in which it stays under 1 just above the plasmon, is looked for only where the plasmon lies under 5 eV.", "At 633 nm, by axis, ε is 0.98 + 27i along a, −1.4 + 28i along b and −4.7 + 27i along c. Depending on the polarisation, it reflects 58% along a, 60% along b and 62% along c, a contrast of 4 points.", "The absorption of a small sphere of it in water has no strong, clear peak between 0.5 and 5 eV, but rises to 36 μm² per μm³ by 5 eV. The sphere's plasmon needs ε₁ near −3.5 and a small ε₂.", "From 4.84 eV to 5.30 eV, ε₁ is negative for one polarisation and positive for another, and that is the widest of several such stretches. But to count as hyperbolic it has to be larger in size than ε₂ in both, and no such range is 0.05 eV wide. Within that stretch it comes nearest at 5.00 eV, where ε is −0.66 + 14i along a, −0.93 + 14i along b and 0.65 + 14i along c."]}, "run_times": {"this_property": ["r²SCAN single point with independent-particle optics (6 atoms, 560 k-points, 140-point k-mesh for the optics, 92 bands, k·p interpolation between the k-points): 56 s on 4 vCPUs (AMD EPYC)."]}}